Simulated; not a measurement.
{"property": "core-level binding energies and their shifts (XPS)", "surface": "bare Pt(111)", "species": "What this step leaves on the surface.", "step": "Dissociative adsorption, on bare Pt(111): Mo(CO)₆ dissociates at its bond to CO", "equation": "Mo(CO)₆ → Mo(CO)₅* + CO*", "notation": "A star marks what is bound to the surface. CO is carbonyl.", "molecules": ["Mo(CO)₆, hexacarbonylmolybdenum"], "structure_from": "r²SCAN+rVV10 in our DFT code relaxed it, after a search with a learned potential. In that functional the step's energy is -4.06 eV, where a negative one is downhill. That doesn't show that the step occurs, and the product may have lower forms.", "series": ["Core levels after a step on several surfaces: Mo(CO)₆ dissociates at its bond to CO, changing the surface", "Core levels after a step on bare Pt(111): M(CO)₆ dissociates at its bond to CO, changing the central atom M", "Core levels after a step on bare Pt(111): MoL₆ dissociates at its bond to L, changing the ligand L"], "slab": "The slab was cut from the bulk crystal, with 4 atomic layers. The lowest 2 are held at the bulk's places. Here its cell has 64 Pt, Mo, 6 C and 6 O in all, on 1.07 nm², which makes 0.94 of the added species per nm².", "definition": "A binding energy is the energy that takes one electron out of that atom's core shell, with the other electrons relaxed and the nuclei held, as in the main line of an X-ray photoelectron spectrum (XPS). It counts from the Fermi level. For a shift from a gas, the clean face's work function is added. A shift is this line less the other, so that a positive one is a higher binding energy. Its initial-state part is the change in the depth of the shell's Kohn–Sham level without a hole, and its final-state part is the rest, which is negative where the hole is better screened. Satellites, multiplets and vibrations are left out.", "method": "Plane-wave PAW DFT in VASP 6.6.1, in r²SCAN, RPBE and PBEsol, all on that one structure, with a cutoff of 450 eV, real-space projectors, Gaussian smearing of 0.15 eV, a Γ-centred 3×3 mesh, and the Coulomb kernel cut off across the vacuum. The PAW files are Pt, Mo_sv, C and O. Each energy is the difference of two self-consistent total energies, with and without the hole (ΔSCF). The hole is spherical and has no spin, and the rest of the core is frozen. The runs have no spin. The electron goes to the Fermi level. Our own classical correction, for a charge and its mirror image with the calculated dipole, takes out the repulsion of the hole's periodic images. Charges are Bader's, from critic2, and count the hole's own. They're only a rough guide to a shift, since a hole makes its atom's basin swell, and the border between two atoms of one element moves easily. So a species' gain of Bader electrons overstates what the hole draws from the slab, most of all where its atom is bonded to the surface. A bond here is a distance within about 0.4 Å of the sum of two covalent radii.", "scale": "The calculation gives only differences, so each functional is made to match one measured line of each element, which no shift depends on: Mo 3d5/2 at 227.9 eV from the Fermi level in molybdenum (as given by the X-Ray Data Booklet); C 1s at 290.84 eV in CH4 gas (as given by Wang and Chong, 2025); O 1s at 539.9 eV in H2O gas (as given by Ozaki et al., 2016); Pt 4f7/2 at 71.07 eV from the Fermi level in platinum (as given by NIST Technical Note 1289).", "known_errors": "Our lab check was on faces of metals, clean and with atoms or small molecules. r²SCAN missed 19 measured shifts of the substrate's own top atoms by 0.07 eV on average, or 20% of their mean size (RPBE by 0.06 eV and PBEsol by 0.06 eV), and by 0.1 at most, and had the right sign in 15 of the 15 of 0.2 eV or more. It missed 34 binding energies by 0.20 eV on average, or 0.05% (RPBE by 0.26 eV and PBEsol by 0.27 eV), and by 0.7 at most. In a change of those from one species or surface to another it missed by 0.29 eV, or 23% of the changes' mean size. That met our own marks. It had no case like this one, with such a species on this sort of substrate, so these values' errors may be larger. A transition metal's own line in a compound is less sure: r²SCAN missed 6 measured shifts of Ti, Cr, Fe and Co between gases by 0.45 eV on average, or 18% (HSE06 by 0.30 eV). The scale of Mo is set in a metallic crystal, and carries over to other materials less well. On such scales r²SCAN's binding energies of gases were off from measurements by -0.1 to +0.1 eV for Sn, -1.2 to -0.3 eV for Ti, -1.1 to -0.3 eV for Cr, +0.3 to +0.4 eV for Fe and +0.2 to +0.9 eV for Co (at most 0.3%), and no other element was tested. A distance between such a line and another element's has that error too, and shifts between like compounds should be surer. On the molecules by which we chose the PAW files, r²SCAN's shifts differed on average from those of all-electron PySCF, whose whole core relaxes, by 0.17 eV for Mo (3%; 4 molecules; 0.04 eV in the final-state part alone), 0.05 eV for C (1%; 10 molecules; 0.03 eV in the final-state part alone), 0.03 eV for O (2%; 8 molecules; 0.05 eV in the final-state part alone) and 0.03 eV for Pt (2%; 3 molecules; 0.05 eV in the final-state part alone). In tests on Al, Cu or Ru, a line moved by 0.02 eV on average and 0.07 at most with the holes twice as far apart, at the same coverage (6 holes, in PBEsol); by 0.01 eV on average and 0.02 at most with a finer k-mesh (6 holes, in PBEsol); by 0.04 eV on average and 0.14 at most with a cutoff of 600 eV and exact projectors (6 holes, in r²SCAN). At the top of a tall species the holes' distance moved one by 0.11 eV. No thicker slab of a metal was tested. No shift of a surface species from a free molecule was checked against measurements, and such a one also has the error of the face's vacuum level. The lines are for this coverage, and include the field of the species in the other cells. In three PBEsol tests outside metals, a quarter of the coverage moved a line by 0.14 to 0.37 eV, or 14 to 27% of the species' change to the vacuum level. A line also depends on its structure: bonds 0.02 Å shorter moved one molecule's Hf 4f by 0.22 eV.", "doubts_on_the_structure": ["The program warned of the electronic state or energy of the lowest product (unconfirmed nonmagnetic state)."], "substrate": {"about": "Its own lines are of a hole in a supercell of 64 atoms of the bulk crystal, at the slab's calculated lattice. The scales' crystals have lattices of their own, so even a pure metal's line can differ a little from the one that sets its scale.", "binding_energy_eV": {"Pt 4f7/2": {"r²SCAN": 71.06, "RPBE": 71.06, "PBEsol": 71.06}}, "clean_face's_work_function_eV": {"r²SCAN": 5.79, "RPBE": 5.53, "PBEsol": 5.84}, "work_function_with_the_species_in_r²SCAN_eV": 5.98}, "lines": [{"line": "Mo 3d5/2", "atom": "Mo1", "which_is": "Mo in C5MoO5, bonded to 5 C, and to 2 Pt of the surface", "atoms_like_it_with_itself": 1, "bond_lengths_ang": {"C": [2.04, 2.05, 2.09, 2.14, 2.14], "surface Pt": [2.6, 2.65]}, "height_over_the_clean_face's_outermost_heavy_atom_ang": 2.1, "binding_energy_eV": {"r²SCAN": 227.68, "RPBE": 227.68, "PBEsol": 227.63}, "shifts": [{"from": "free Mo(CO)6's Mo bonded to 6 C", "eV": {"r²SCAN": -1.39, "RPBE": -1.5, "PBEsol": -1.33}, "initial-state_part_in_r²SCAN_eV": 1.25, "final-state_part_in_r²SCAN_eV": -2.64}], "in_r²SCAN": {"bader_charge_without_and_with_the_hole_e": [1.42, 1.02], "species'_gain_of_bader_electrons_with_the_hole": 1.04, "correction_for_the_hole's_images_already_included_eV": 0.0}}, {"line": "C 1s", "atom": "C2", "which_is": "C in CO, bonded to O, and to 3 Pt of the surface", "atoms_like_it_with_itself": 1, "bond_lengths_ang": {"O": [1.18], "surface Pt": [2.08, 2.09, 2.09]}, "height_over_the_clean_face's_outermost_heavy_atom_ang": 1.4, "binding_energy_eV": {"r²SCAN": 285.72, "RPBE": 285.67, "PBEsol": 285.85}, "shifts": [{"from": "free Mo(CO)6's C bonded to O and Mo", "eV": {"r²SCAN": -1.89, "RPBE": -1.85, "PBEsol": -1.71}, "initial-state_part_in_r²SCAN_eV": 0.78, "final-state_part_in_r²SCAN_eV": -2.67}], "in_r²SCAN": {"bader_charge_without_and_with_the_hole_e": [0.9, 0.15], "species'_gain_of_bader_electrons_with_the_hole": 1.19, "correction_for_the_hole's_images_already_included_eV": 0.0}}, {"line": "O 1s", "atom": "O3", "which_is": "O in CO, bonded to C", "atoms_like_it_with_itself": 1, "bond_lengths_ang": {"C": [1.18]}, "height_over_the_clean_face's_outermost_heavy_atom_ang": 2.6, "binding_energy_eV": {"r²SCAN": 530.31, "RPBE": 530.36, "PBEsol": 530.44}, "shifts": [{"from": "free Mo(CO)6's O bonded to C", "eV": {"r²SCAN": -3.69, "RPBE": -3.68, "PBEsol": -3.52}, "initial-state_part_in_r²SCAN_eV": -0.82, "final-state_part_in_r²SCAN_eV": -2.87}], "in_r²SCAN": {"bader_charge_without_and_with_the_hole_e": [-1.07, -0.71], "species'_gain_of_bader_electrons_with_the_hole": 0.9, "correction_for_the_hole's_images_already_included_eV": 0.0}}, {"line": "C 1s", "atom": "C4", "which_is": "C in C5MoO5, bonded to O and Mo, and to Pt of the surface", "atoms_like_it_with_itself": 3, "bond_lengths_ang": {"O": [1.16], "Mo": [2.14], "surface Pt": [2.13]}, "height_over_the_clean_face's_outermost_heavy_atom_ang": 2.4, "binding_energy_eV": {"r²SCAN": 285.42, "RPBE": 285.33, "PBEsol": 285.53}, "shifts": [{"from": "free Mo(CO)6's C bonded to O and Mo", "eV": {"r²SCAN": -2.19, "RPBE": -2.19, "PBEsol": -2.04}, "initial-state_part_in_r²SCAN_eV": 0.37, "final-state_part_in_r²SCAN_eV": -2.56}], "in_r²SCAN": {"bader_charge_without_and_with_the_hole_e": [0.84, 0.2], "species'_gain_of_bader_electrons_with_the_hole": 0.99, "range_of_the_like_atoms'_initial-state_shifts_from_this_one_eV": [-0.01, 0.17], "correction_for_the_hole's_images_already_included_eV": 0.0}}, {"line": "C 1s", "atom": "C5", "which_is": "C in C5MoO5, bonded to O and Mo", "atoms_like_it_with_itself": 2, "bond_lengths_ang": {"O": [1.14], "Mo": [2.05]}, "height_over_the_clean_face's_outermost_heavy_atom_ang": 2.7, "binding_energy_eV": {"r²SCAN": 285.65, "RPBE": 285.49, "PBEsol": 285.69}, "shifts": [{"from": "free Mo(CO)6's C bonded to O and Mo", "eV": {"r²SCAN": -1.96, "RPBE": -2.04, "PBEsol": -1.87}, "initial-state_part_in_r²SCAN_eV": 0.52, "final-state_part_in_r²SCAN_eV": -2.48}], "in_r²SCAN": {"bader_charge_without_and_with_the_hole_e": [0.92, 0.29], "species'_gain_of_bader_electrons_with_the_hole": 0.93, "range_of_the_like_atoms'_initial-state_shifts_from_this_one_eV": [0.0, 0.31], "correction_for_the_hole's_images_already_included_eV": 0.0}}, {"line": "O 1s", "atom": "O6", "which_is": "O in C5MoO5, bonded to C", "atoms_like_it_with_itself": 3, "bond_lengths_ang": {"C": [1.16]}, "height_over_the_clean_face's_outermost_heavy_atom_ang": 3.1, "binding_energy_eV": {"r²SCAN": 530.96, "RPBE": 530.98, "PBEsol": 531.05}, "shifts": [{"from": "free Mo(CO)6's O bonded to C", "eV": {"r²SCAN": -3.03, "RPBE": -3.06, "PBEsol": -2.91}, "initial-state_part_in_r²SCAN_eV": -0.51, "final-state_part_in_r²SCAN_eV": -2.52}], "in_r²SCAN": {"bader_charge_without_and_with_the_hole_e": [-1.12, -0.73], "species'_gain_of_bader_electrons_with_the_hole": 0.84, "range_of_the_like_atoms'_initial-state_shifts_from_this_one_eV": [0.0, 0.19], "correction_for_the_hole's_images_already_included_eV": -0.01}}, {"line": "O 1s", "atom": "O7", "which_is": "O in C5MoO5, bonded to C", "atoms_like_it_with_itself": 2, "bond_lengths_ang": {"C": [1.14]}, "height_over_the_clean_face's_outermost_heavy_atom_ang": 3.2, "binding_energy_eV": {"r²SCAN": 532.02, "RPBE": 531.98, "PBEsol": 532.04}, "shifts": [{"from": "free Mo(CO)6's O bonded to C", "eV": {"r²SCAN": -1.97, "RPBE": -2.06, "PBEsol": -1.92}, "initial-state_part_in_r²SCAN_eV": 0.32, "final-state_part_in_r²SCAN_eV": -2.29}], "in_r²SCAN": {"bader_charge_without_and_with_the_hole_e": [-1.12, -0.72], "species'_gain_of_bader_electrons_with_the_hole": 0.85, "range_of_the_like_atoms'_initial-state_shifts_from_this_one_eV": [0.0, 0.47], "correction_for_the_hole's_images_already_included_eV": -0.01}}, {"line": "Pt 4f7/2", "atom": "Pt8", "which_is": "surface Pt bonded to 9 Pt, and to C and Mo of the species", "atoms_like_it_with_itself": 1, "bond_lengths_ang": {"Pt": "2.68 to 3.12", "species C": [2.14], "species Mo": [2.65]}, "height_over_the_clean_face's_outermost_heavy_atom_ang": 0.1, "binding_energy_eV": {"r²SCAN": 71.56, "RPBE": 71.5, "PBEsol": 71.47}, "shifts": [{"from": "the substrate's own line", "eV": {"r²SCAN": 0.5, "RPBE": 0.44, "PBEsol": 0.41}, "initial-state_part_in_r²SCAN_eV": 0.18, "final-state_part_in_r²SCAN_eV": 0.32}], "in_r²SCAN": {"bader_charge_without_and_with_the_hole_e": [-0.09, -0.03], "correction_for_the_hole's_images_already_included_eV": 0.0}}, {"line": "Pt 4f7/2", "atom": "Pt9", "which_is": "surface Pt bonded to 9 Pt, and to C of the species", "atoms_like_it_with_itself": 5, "bond_lengths_ang": {"Pt": "2.72 to 2.87", "species C": [2.09]}, "height_over_the_clean_face's_outermost_heavy_atom_ang": 0.1, "binding_energy_eV": {"r²SCAN": 71.18, "RPBE": 71.15, "PBEsol": 71.13}, "shifts": [{"from": "the substrate's own line", "eV": {"r²SCAN": 0.12, "RPBE": 0.08, "PBEsol": 0.07}, "initial-state_part_in_r²SCAN_eV": -0.21, "final-state_part_in_r²SCAN_eV": 0.33}], "in_r²SCAN": {"bader_charge_without_and_with_the_hole_e": [0.04, 0.1], "range_of_the_like_atoms'_initial-state_shifts_from_this_one_eV": [-0.04, 0.05], "correction_for_the_hole's_images_already_included_eV": 0.0}}, {"line": "Pt 4f7/2", "atom": "Pt10", "which_is": "surface Pt bonded to 9 Pt, and to Mo of the species", "atoms_like_it_with_itself": 1, "bond_lengths_ang": {"Pt": "2.66 to 3.12", "species Mo": [2.6]}, "height_over_the_clean_face's_outermost_heavy_atom_ang": -0.1, "binding_energy_eV": {"r²SCAN": 71.27, "RPBE": 71.22, "PBEsol": 71.21}, "shifts": [{"from": "the substrate's own line", "eV": {"r²SCAN": 0.21, "RPBE": 0.16, "PBEsol": 0.14}, "initial-state_part_in_r²SCAN_eV": 0.03, "final-state_part_in_r²SCAN_eV": 0.18}], "in_r²SCAN": {"bader_charge_without_and_with_the_hole_e": [-0.2, -0.13], "correction_for_the_hole's_images_already_included_eV": 0.0}}], "agreement_of_the_functionals": {"shifts_whose_sign_they_agree_on": 9, "shifts_whose_sign_they_disagree_on": 0, "other_shifts_within_0.1_eV_of_zero_in_one_or_more": 1, "their_mean_span": "0.13 eV, or 8% of the shifts' mean size"}, "clean_face's_top_atoms'_binding_energies_in_r²SCAN_eV": ["Pt bonded to 9 Pt, 0.0 Å deep: 70.72", "Pt bonded to 12 Pt, 2.3 Å deep: 71.01"], "structure": {"about": "In Å, with z along the outward normal. The atoms with lines are numbered, and the rest of the species and the slab's nearest atoms follow.", "cell_ang": [[11.102, 0.0, 0.0], [-5.551, 9.615, 0.0], [0.0, 0.0, 22.0]], "atoms": ["Mo1 0.00 0.00 0.00", "C2 4.82 -1.90 -0.67", "O3 4.78 -1.91 0.50", "C4 1.83 1.08 0.28", "C5 0.97 -1.69 0.63", "O6 2.64 1.52 1.00", "O7 1.48 -2.61 1.09", "Pt8 -0.86 1.47 -2.03", "Pt9 4.81 -3.52 -2.00", "Pt10 0.71 -1.23 -2.18", "C -1.06 1.80 0.08", "O -1.59 2.70 0.60", "C -0.19 0.38 2.00", "O -0.31 0.62 3.10", "C -1.83 -1.06 0.29", "O -2.62 -1.55 1.00", "Pt 6.23 -1.09 -1.97", "Pt 3.43 -1.10 -2.02", "Pt 1.97 1.26 -1.83", "Pt -2.08 -1.08 -1.84", "Pt 1.99 -3.56 -2.14", "Pt -2.21 3.79 -2.14", "Pt 2.04 -0.32 -4.35", "Pt 0.61 -2.74 -4.43", "Pt 6.20 -5.86 -2.13", "Pt -3.60 1.32 -2.12", "Pt -2.14 2.08 -4.39", "Pt -0.76 -3.55 -2.12", "Pt -0.77 -0.31 -4.33", "Pt 0.63 2.07 -4.34", "Pt 7.62 -3.52 -2.10", "Pt 6.18 -2.71 -4.36", "Pt 4.79 -5.10 -4.38", "Pt 3.40 -2.72 -4.37", "Pt -6.33 1.33 -2.10"]}, "run_times": ["the ground state of a slab in VASP, in PBEsol and then RPBE and then r²SCAN (77 atoms): 2,215 s on 16 vCPUs (AMD EPYC).", "a core hole of a slab in VASP, in PBEsol and then RPBE and then r²SCAN, 10 runs (77 atoms): 1,321 to 3,087 s each on 16 vCPUs (AMD EPYC, Intel Xeon)."]}